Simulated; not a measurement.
{"formula": "Tb7PtI12", "space_group": "R-3", "property": "phonon spectrum", "method": {"name": "harmonic phonons by finite displacements in r²SCAN+rVV10", "program": "Our DFT code for the forces and phonopy 4.13 for the interpolation, with our own scripts for the force constants and sums", "known_error": "In our tests of r²SCAN, 11 of 136 crystals with a measured structure had an imaginary mode, and in 7 crystals whose lowest mode was at 20i to 73i cm⁻¹, VASP's lay within 9 cm⁻¹ of it."}, "notes": ["The force constants are from frozen waves at 8 distinct wavevectors, on a superlattice that is at least 19 Å across.", "Its magnetic state has less symmetry than its space group, as has any distortion that comes with it, which can split modes, and where it makes two kinds of one named point, the softer is listed.", "The band gap in r²SCAN+rVV10 is too small for Born charges, so the LO–TO splitting is left out near Γ, and the top of each band of modes may be too low. So may the highest frequency, and any gap between the bands may be too wide or not be real.", "The zone's boundary is listed only where a wave doubles the cell.", "The dispersion's lines are in the reciprocal axes of the conventional cell, and run from Γ up to the wave that doubles the primitive cell. A point with * is interpolated, which is least sure for the lowest branches, and can make a real mode imaginary. The moments make some equivalent directions unlike. Each line is only one of those, and its indices don't say which. Without the LO–TO splitting, its longitudinal modes may be too low at ζ = 0, and any interpolated point is less sure.", "A negative frequency is an imaginary one.", "Wavevectors q are in the reciprocal axes of the conventional cell. After ≡ comes the shortest equivalent one.", "Our tests of these vibrations against measurement had no crystal with a partly filled 4f shell in the core.", "The values leave out spin–orbit coupling.", "The remaining notes are on the crystal's structure and ground state.", "Tb is calculated as trivalent, with its 4f electrons held in the core, so their moment and levels are left out. Its PAW file is pslibrary's, regenerated with an added f projector that was set by agreement with VASP.", "The ground state's values with spin–orbit coupling are our DFT code's without it, plus the changes that VASP finds in r²SCAN, since our DFT code can't add it with our PAW files that hold 4f electrons in the core.", "r²SCAN+rVV10 can choose the wrong magnetic order, or give one to a crystal that really has none."], "caution": "Some of these results are doubtful; see the notes after them.", "structure": {"cell": {"a": 15.505, "c": 10.515}, "sites": [["Tb", "3a", 0, 0, 0], ["Tb", "18f", 0.0448, 0.1601, 0.3507], ["Pt", "3b", 0, 0, 0.5], ["I", "18f", 0.0187, 0.5869, 0.162], ["I", "18f", 0.0525, 0.1866, 0.8417]], "relaxed_in": "r²SCAN+rVV10", "starting_structure": "a calculated one from the Materials Project"}, "values": {"has_imaginary_modes": true, "most_imaginary_frequency_cm-1": -40, "most_imaginary_at": "Γ", "highest_frequency_cm-1": 177, "optical_frequencies_at_gamma_cm-1": [-40, 38, 40, 40, 43, 43, 44, 44, 45, 48, 48, 48, 56, 58, 58, 63, 64, 64, 77, 77, 79, 80, 85, 85, 87, 87, 87, 92, 92, 93, 103, 103, 103, 104, 106, 106, 108, 108, 108, 111, 114, 114, 119, 119, 122, 124, 124, 126, 132, 134, 134, 142, 142, 153, 171, 171, 173], "frequencies_at_zone_boundary_cm-1": {"q = (0, 1/2, 1) ≡ (1/2, 1/2, 0)": [-38, 24, 29, 31, 35, 38, 39, 40, 41, 45, 45, 48, 49, 51, 51, 59, 61, 63, 64, 64, 65, 75, 75, 76, 78, 80, 84, 84, 85, 89, 90, 93, 95, 99, 100, 100, 101, 101, 102, 102, 105, 106, 112, 116, 116, 119, 121, 121, 126, 127, 129, 133, 134, 137, 143, 145, 155, 171, 173, 177], "q = (0, 0, 3/2) ≡ (0, 1, 1/2)": [-19, 30, 30, 30, 38, 39, 39, 45, 45, 46, 47, 47, 49, 54, 54, 56, 58, 61, 61, 68, 68, 76, 76, 77, 78, 78, 82, 83, 85, 85, 93, 93, 95, 95, 98, 98, 98, 100, 101, 101, 104, 108, 116, 119, 119, 120, 120, 121, 125, 125, 125, 130, 130, 134, 151, 151, 157, 173, 175, 175], "q = (1/2, 0, 1/2)": [-17, 23, 25, 29, 30, 39, 40, 41, 41, 42, 45, 47, 49, 52, 52, 54, 58, 59, 60, 65, 68, 77, 78, 78, 80, 81, 84, 84, 86, 87, 94, 95, 96, 97, 99, 101, 101, 102, 102, 104, 105, 111, 117, 117, 118, 119, 120, 122, 125, 126, 126, 127, 131, 134, 145, 147, 154, 170, 172, 175]}, "dispersion_cm-1": {"(ζ, 0, 0)": {"ζ = 0": [-40, 0, 0, 0, 38, 40, 40, 43, 43, 44, 44, 45, 48, 48, 49, 56, 58, 58, 63, 64, 64, 77, 77, 79, 80, 85, 85, 87, 87, 87, 92, 92, 93, 103, 103, 103, 104, 106, 106, 108, 108, 108, 111, 114, 114, 119, 119, 122, 124, 124, 126, 132, 133, 134, 142, 142, 153, 171, 171, 173], "ζ = 3/4*": [-38, 26, 28, 33, 35, 36, 38, 42, 43, 44, 46, 46, 49, 51, 52, 58, 61, 62, 64, 64, 65, 75, 75, 77, 78, 81, 81, 84, 88, 89, 90, 92, 95, 96, 99, 100, 101, 101, 102, 102, 106, 107, 114, 114, 116, 119, 120, 123, 127, 127, 129, 133, 134, 135, 144, 145, 155, 172, 174, 176], "ζ = 3/2": [-38, 24, 29, 31, 35, 38, 39, 40, 41, 45, 45, 48, 49, 51, 51, 59, 61, 63, 64, 64, 65, 75, 75, 76, 78, 80, 84, 84, 85, 89, 90, 93, 95, 99, 100, 100, 101, 101, 102, 102, 105, 106, 112, 116, 116, 119, 121, 121, 126, 127, 129, 133, 134, 137, 143, 145, 155, 171, 173, 177]}, "(ζ, ζ, 0)": {"ζ = 0": [-40, 0, 0, 0, 38, 40, 40, 43, 43, 44, 44, 45, 48, 48, 49, 56, 58, 58, 63, 64, 64, 77, 77, 79, 80, 85, 85, 87, 87, 87, 92, 92, 93, 103, 103, 103, 104, 106, 106, 108, 108, 108, 111, 114, 114, 119, 119, 122, 124, 124, 126, 132, 133, 134, 142, 142, 153, 171, 171, 173], "ζ = 1/3*": [-38, 19, 23, 34, 34, 38, 39, 40, 42, 44, 45, 47, 49, 50, 51, 58, 59, 62, 63, 64, 65, 74, 76, 77, 78, 81, 84, 85, 86, 90, 90, 93, 95, 96, 100, 102, 102, 102, 102, 105, 105, 107, 112, 115, 116, 118, 120, 122, 126, 127, 129, 132, 133, 136, 142, 144, 154, 171, 173, 176], "ζ = 1/2": [-38, 24, 29, 31, 35, 38, 39, 40, 41, 45, 45, 48, 49, 51, 51, 59, 61, 63, 64, 64, 65, 75, 75, 76, 78, 80, 84, 84, 85, 89, 90, 93, 95, 99, 100, 100, 101, 101, 102, 102, 105, 106, 112, 116, 116, 119, 121, 121, 126, 127, 129, 133, 134, 137, 143, 145, 155, 171, 173, 177]}, "(0, 0, ζ)": {"ζ = 0": [-40, 0, 0, 0, 38, 40, 40, 43, 43, 44, 44, 45, 48, 48, 49, 56, 58, 58, 63, 64, 64, 77, 77, 79, 80, 85, 85, 87, 87, 87, 92, 92, 93, 103, 103, 103, 104, 106, 106, 108, 108, 108, 111, 114, 114, 119, 119, 122, 124, 124, 126, 132, 133, 134, 142, 142, 153, 171, 171, 173], "ζ = 3/4*": [-28, 31, 31, 32, 34, 34, 34, 43, 43, 43, 44, 44, 50, 50, 52, 58, 59, 59, 63, 65, 65, 76, 77, 77, 81, 82, 82, 85, 86, 86, 93, 93, 93, 97, 97, 99, 99, 100, 102, 107, 108, 108, 113, 115, 115, 120, 120, 122, 127, 127, 129, 132, 132, 134, 144, 144, 154, 173, 173, 174], "ζ = 3/2": [-19, 30, 30, 30, 38, 39, 39, 45, 45, 46, 47, 47, 49, 54, 54, 56, 58, 61, 61, 68, 68, 76, 76, 77, 78, 78, 82, 83, 85, 85, 93, 93, 95, 95, 98, 98, 98, 100, 101, 101, 104, 108, 116, 119, 119, 120, 120, 121, 125, 125, 125, 130, 130, 134, 151, 151, 157, 173, 175, 175]}}, "density_of_states": {"bin_width_cm-1": 10, "percent_of_modes": [0, 1, 3, 7, 10, 7, 6, 7, 8, 10, 10, 8, 8, 4, 3, 2, 0, 5], "percent_imaginary": 1.7}, "mean_frequency_cm-1": null, "zero_point_energy_meV_per_atom": null, "vibrational_entropy_J_per_K_mol_atoms": null, "isochoric_heat_capacity_J_per_K_mol_atoms": null}, "ground_state": {"method": "r²SCAN+rVV10", "program": "our DFT code", "energy_above_hull_meV_per_atom": 6, "magnetic_order_without_4f_moments": "antiferromagnetic"}, "notes_on_the_results": {"notes": ["With so small a gap the electrons are smeared by 0.15 eV, as a metal's are, which can put some of them across it.", "There are imaginary modes at 8 of the 8 wavevectors that were calculated. The lowest calculated mode is 40i cm⁻¹ at Γ. It has 62% of its kinetic energy on Tb and 38% on I. Tb moves furthest. So the crystal would distort at 0 K, unless zero-point motion prevents it. Heat can make such a structure stable, which harmonic phonons can't show.", "The sums over the modes don't count as values, since they need every mode to be real. With every imaginary mode, which is 1.7% of all, taken as a real one of the same size, the sums over the zone give a mean frequency of 89 cm⁻¹, a zero-point energy of 16.5 meV per atom, and at 298 K an entropy of 49.2 and a heat capacity of 24.5 J/(K·mol of atoms). The lowest gap in the spectrum runs from 157 to 170 cm⁻¹.", "The forces are those of its calculated antiferromagnetic order at 0 K.", "The remaining notes are on the crystal's structure and ground state.", "The spins lie 9.6 Å or more apart and hardly couple, so they would be paramagnetic at all but the lowest temperatures.", "The ground state's band edges weren't searched for again with spin–orbit coupling, so its gap with that may be too wide.", "In r²SCAN+rVV10, a gap as narrow as this crystal's is often half the real one, or less."]}, "run_times": {"this_property": ["Our DFT code, r²SCAN+rVV10 single point, 114 runs (spin-polarised): from 69 s (40 atoms, 32 k-points) to 19 min (80 atoms, 16 k-points) on 16 vCPUs, summing to 11 h.", "Our DFT code, r²SCAN+rVV10 single point, 177 runs (80 atoms, 16 k-points, spin-polarised): 2.1 to 12 min each on 32 vCPUs, summing to 19 h.", "phonopy, phonon spectrum and thermal properties from given force constants (20 atoms): 5 s on 4 vCPUs (AMD EPYC).", "phonopy, phonon density of states from given force constants (20 atoms): 2 s on 4 vCPUs (AMD EPYC).", "phonopy, phonon dispersion from given force constants (20 atoms): 2 s on 4 vCPUs (AMD EPYC).", "Together these used 799 vCPU-hours."]}}